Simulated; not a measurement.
{"formula": "TiRh6Ge", "space_group": "P4/mmm", "property": "Bader charges", "method": {"name": "r²SCAN, with Bader's analysis of the density", "program": "our DFT code", "known_error": "In our tests on over 100 crystals, our DFT code's and VASP's mean charges of an element differed by 0.01 e in the median, and by about 0.3 e at most, in perchlorates, where our DFT code's match a calculation with all the electrons."}, "notes": ["A Bader charge is not an oxidation state: in a salt it's usually smaller, and in an alloy it also counts how the atoms share the space.", "Our own script averages the atoms' charges, and gives any maximum of the density on a bond between two like atoms of a non-metal or metalloid to those atoms.", "Electrons between the atoms, as in an electride, count as an atom's unless the density has a maximum there."], "structure": {"cell": {"a": 5.406, "c": 3.8}, "sites": [["Ti", "1a", 0, 0, 0], ["Rh", "2f", 0, 0.5, 0], ["Rh", "4k", 0.251, 0.251, 0.5], ["Ge", "1c", 0.5, 0.5, 0]], "relaxed_in": "r²SCAN", "starting_structure": "a calculated one from the Alexandria database"}, "values": {"mean_charges_e": {"Ti": 1.57, "Rh": -0.34, "Ge": 0.49}, "mean_basin_volumes_Å3": {"Ti": 8.8, "Rh": 15.0, "Ge": 12.2}}, "ground_state": {"method": "r²SCAN", "program": "our DFT code", "energy_above_hull_meV_per_atom": 42, "magnetic_order": "none"}, "run_times": {"this_property": ["Our DFT code, r²SCAN single point with Bader charges (8 atoms, 784 k-points): 22 s on 4 vCPUs (AMD EPYC)."]}}